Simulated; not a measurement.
{"formula": "V3Sn", "space_group": "Pm-3n", "property": "surface energy and work function", "of": {"face": "(1 1 1)", "terminations": ["3 V, with Sn at 0.73 Å beneath it as cut", "Sn, with 3 V at 0.73 Å beneath it as cut"]}, "method": {"name": "r²SCAN on a slab", "program": "dft", "known_error": "In our r²SCAN tests on four faces of Fe and Ni, work functions were 0.25 to 1.0 eV too low, and Fe's mean surface energy matched measurement; other magnets' are untested."}, "notes": ["The slab was started in the crystal's magnetic order, and no other was tried at the face.", "The surface stress is rough: in our test on one face of a metal, it went from 0.8 to 1.9 N/m with the mesh and the thickness.", "The moments are sizes, for each element's outermost atoms, however deep those lie. Each is within a sphere whose radius is about 0.4 of its atom's shortest bond, so a change in that bond at the face changes the value by that alone.", "The cut breaks 34.3 V–V (2.51 to 3.16 Å) and 27.4 V–Sn (2.79 to 2.83 Å) bonds per nm², for the two new faces together.", "The slab's two sides differ, so its energy and stress are their means, and any pair of numbers is in the order of the terminations.", "The slab is bare and stoichiometric. A learned potential (PET-OMat) chose its cut and starting positions, from which r²SCAN relaxed it, with its middle held. A reconstruction may have been missed, and no other thickness was tried.", "The values leave out spin–orbit coupling.", "The remaining notes are on the crystal's structure and ground state.", "r²SCAN can give a metal moments that are too large, or that the real one lacks, and can choose the wrong order.", "r²SCAN's large moments on V made several metals' volumes over 5% too large in our tests."], "caution": "The crystal's structure or ground state is in some doubt; see the notes after the results.", "values": {"mean_surface_energy_J_per_m2": 2.17, "work_function_eV": [3.86, 4.24], "mean_tensile_surface_stress_averaged_over_directions_N_per_m": 1.2, "outer_atoms_move_out_from_slab_middle_A": [{"V": -0.11}, {"Sn": -0.04}], "moment_within_spheres_of_topmost_atoms_μB": [{"V": 2.12}, {"V": 2.09}], "their_moment_within_spheres_in_the_crystal_μB": [{"V": 1.51}, {"V": 1.51}]}, "structure": {"cell": {"a": 5.027}, "sites": [["V", "6c", 0.25, 0, 0.5], ["Sn", "2a", 0, 0, 0]], "relaxed_in": "r²SCAN", "starting_structure": "a measured one from the Crystallography Open Database", "slab": {"atoms": 32, "thickness_A": 11.6, "surface_cell": {"a": 7.1, "b": 7.1, "gamma": 60.2}}}, "ground_state": {"method": "r²SCAN", "program": "dft", "energy_above_hull_meV_per_atom": 0, "magnetic_order": "antiferromagnetic"}, "notes_on_the_results": {"notes": ["Another cut of this face gives 2.12 J/m².", "Another cut of this face gives 2.17 J/m².", "The remaining notes are on the crystal's structure and ground state.", "In its magnetic order, a distortion strains the crystal by up to 0.3% and shifts atoms by up to 0.04 Å, which is averaged out in the structure that is given.", "Spin–orbit coupling takes the ground state's density of states at the Fermi level from 0.18 to 0.30 per eV per atom."]}, "run_times": {"this_property": ["The learned potential PET-OMat, first guess at the structure, which DFT may not use (8 atoms): 7 s on 4 vCPUs (Intel Xeon).", "The learned potential PET-OMat, screening and relaxations of candidate slabs, 3 runs (at most 96 atoms): from 67 s (1 face) to 1.9 min (8 faces) on 16 vCPUs, summing to 4.4 min.", "r²SCAN relaxation in a fixed cell, 8 runs (spin-polarised, cell with vacuum): from 12 min (24 atoms, 48 k-points, 8 steps) to 1.7 h (64 atoms, 18 k-points, 6 steps) on 16 vCPUs, summing to 6.4 h.", "r²SCAN single point, 13 runs (spin-polarised): from 2.0 min (8 atoms, 1,472 k-points) to 42 min (48 atoms, 44 k-points, cell with vacuum) on 16 vCPUs, summing to 2.4 h.", "r²SCAN single point, 2 runs (64 atoms, 40 k-points, spin-polarised, cell with vacuum): 12 to 25 min each on 32 vCPUs (AMD EPYC).", "Together these used 160 vCPU-hours.", "These runs were for 8 cuts of its faces together."]}}